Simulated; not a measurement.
{"formula": "HoVO4", "space_group": "I4_1/amd", "property": "the elastic constants, and the bulk, shear and Young's moduli", "method": {"name": "small strains, starting from the crystal as relaxed in PBE+U (U = 2.4 eV on V)", "program": "our DFT code", "run_in": "PBE+U", "as_run": ["Our DFT code strained the relaxed crystal, in PBE+U."], "in_general": "The cell is strained slightly along each independent direction, its atoms are relaxed, and the elastic constants are read from the stresses, in the ground state's own method and magnetic order. The moduli are Hill's means for a dense polycrystal at 0 K. They say how a perfect crystal gives at first, and nothing of when it yields or breaks. Our DFT code, VASP or ABINIT gives the forces and stresses, and our own scripts fit the constants to them. Outside our DFT code they also relax the atoms, and they correct VASP's stress for its cutoff.", "caveats": ["Our PAW files hold the 4f electrons of Ho in the core, as those of a trivalent ion, so its 4f moments and levels are left out unless a method treats that shell by name."]}, "notes": ["Our DFT code strained the relaxed crystal, in PBE+U."], "caution": "Some of these results are doubtful; see the notes after them.", "values": {"bulk_modulus_in_GPa": 131, "shear_modulus_in_GPa": 51, "Young's_modulus_in_GPa": 136}, "structure": {"origin_choice": 2, "cell": {"a": 7.162, "c": 6.299}, "sites": [["Ho", "4a", 0, 0.75, 0.125], ["V", "4b", 0, 0.25, 0.375], ["O", "16h", 0, 0.0656, 0.1999]], "relaxed_in": "PBE+U (U = 2.4 eV on V)", "starting_structure": "a measured one from the Crystallography Open Database"}, "notes_on_the_results": {"notes": ["Elastic constants in GPa (atoms relaxed under strains of about 1%, x along a and y in the plane of a and b): C₁₁ = 234, C₁₂ = 46.9, C₁₃ = 84.3, C₃₃ = 300, C₄₄ = 45.7, C₆₆ = 19.8.", "A polycrystal, by Hill's mean: bulk modulus 131 GPa, shear modulus 51.0 GPa, Young's modulus 136 GPa, Poisson's ratio 0.33. The crystal is so anisotropic that the mean is only a rough guide, since Reuss's and Voigt's bounds put the shear modulus between 43.0 and 59.1 GPa."]}, "run_times": {"this_calculation": ["Our DFT code, PBE+U relaxation in a fixed cell for the elastic constants (12 atoms, 5×5×5 k-mesh, 6 steps): 17 s on 16 vCPUs (AMD EPYC).", "Our DFT code, PBE+U relaxation in a fixed cell for the elastic constants, 3 runs (12 atoms, 5×5×5 k-mesh): from 16 s (4 steps) to 33 s (6 steps) on 4 vCPUs (AMD EPYC), summing to 66 s.", "Together these used 8.9 vCPU-minutes."]}}